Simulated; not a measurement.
{"formula": "C10H22MgO2", "space_group": "C2/c", "property": "refractive index and optical absorption", "method": {"name": "r²SCAN+rVV10 by independent particles, moved to HSE06's gap, without excitons, local fields, phonons or spin–orbit coupling", "program": "dft", "known_error": "In our tests on 54 crystals with direct gaps over 1.2 eV, it missed the refractive index measured below the gap by 3% on average, while Abbe numbers were about a quarter too high, and absorption near the edge was often only half the measured."}, "notes": ["Local fields would lower the index and the absorption most for light polarised perpendicular to its chains.", "Coordinates of k are in the reciprocal axes of the conventional cell.", "The remaining notes are on the crystal's structure and ground state.", "The gap in r²SCAN+rVV10 is typically 20 to 30% too narrow, by our tests."], "values": {"refractive_index_at_long_wavelengths": 1.6, "electronic_permittivity": 2.56, "refractive_index_at_589_nm": 1.62, "refractive_index_at_589_nm_by_polarisation": {"nearly perpendicular to the ab plane": 1.6, "at 5° from a": 1.62, "along b": 1.64}, "birefringence_at_long_wavelengths": 0.03, "birefringence_at_589_nm": 0.037, "abbe_number": 43, "onset_of_direct_absorption_at_1_per_μm_eV": 4.59, "onset_above_band_gap_eV": 0.02, "onset_of_direct_absorption_at_10_per_μm_eV": 5.32, "direct_absorption_at_589_nm_per_μm": 0, "efficiency_of_an_ideal_solar_cell_0.5_μm_thick_by_direct_absorption_percent": 0.0}, "structure": {"cell": {"a": 13.954, "b": 7.131, "c": 12.205, "beta": 110.36}, "sites": [["Mg", "4e", 0, 0.2077, 0.25], ["H", "8f", 0.068, 0.2132, 0.5961], ["H", "8f", 0.0652, 0.392, 0.8344], ["H", "8f", 0.084, 0.529, 0.6254], ["H", "8f", 0.1127, 0.1512, 0.9886], ["H", "8f", 0.1329, 0.4852, 0.4633], ["H", "8f", 0.1491, 0.0272, 0.6732], ["H", "8f", 0.1567, 0.0781, 0.4704], ["H", "8f", 0.1873, 0.3164, 0.15], ["H", "8f", 0.2125, 0.279, 0.3544], ["H", "8f", 0.1986, 0.3726, 0.8939], ["H", "8f", 0.2084, 0.5478, 0.2038], ["C", "8f", 0.082, 0.0619, 0.5976], ["C", "8f", 0.0959, -0.0011, 0.4861], ["C", "8f", 0.1349, 0.4737, 0.8776], ["C", "8f", 0.1433, 0.3577, 0.304], ["C", "8f", 0.1566, 0.4259, 0.1913], ["O", "8f", 0.0038, 0.0338, 0.3877]], "relaxed_in": "r²SCAN+rVV10", "starting_structure": "a measured one from the Crystallography Open Database"}, "ground_state": {"method": "r²SCAN+rVV10", "program": "dft", "energy_above_hull_meV_per_atom": 246, "magnetic_order": "none"}, "notes_on_the_results": {"notes": ["Every transition is moved up by 0.97 eV, which makes the least direct gap 4.58 eV, as in HSE06. That is also its band gap.", "The transition across r²SCAN+rVV10's least direct gap, at a point near k = (1, 0.27, 0), is weak: its Kane energy 2|p|²/m is 0.14 eV, as a mean over polarisations. No transition at that point up to 3.0 eV higher has a mean Kane energy of 1 eV.", "Some polarisation reaches 1 per μm at 4.58 eV, and at 4.97 eV all of them do, a spread of 0.39 eV. The first polarisation lies nearly perpendicular to the bc plane and the last along b, 90° apart.", "Up to 12 eV, the mean ε₂, smoothed, has peaks of 0.87 at 5.4 eV and 0.76 at 6.1 eV.", "The onsets share the error of HSE06's gap. In our tests on crystals other than halides to which it gave 4 to 6 eV, HSE06 missed 14 measured band gaps by 0.4 eV on average, nearly always too narrow, and 28 edges of absorption by as much, either way.", "The remaining notes are on the crystal's structure and ground state.", "Its volume ends 6% smaller than in the measured structure from which it began. The calculation leaves out thermal and zero-point expansion."]}, "run_times": {"this_property": ["HSE06 single point with band energies (70 atoms, 15 k-points, bands at 7 k-points): 50 s on 16 vCPUs (AMD EPYC).", "r²SCAN+rVV10 single point with independent-particle optics, 2 runs (70 atoms, 30 k-points): 26 s (1 k-point for the optics, 99 empty bands) and 12 min (151 empty bands) on 16 vCPUs (AMD EPYC).", "Together these used 3.6 vCPU-hours."]}}